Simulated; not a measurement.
{"material": "amorphous SiO₂/largely crystalline HfO₂ with an oxide layer of 50% La and 50% Pr", "family": "dipole layers between amorphous silica and largely crystalline hafnia", "design": {"dopant": "Pr", "codopant": "La", "share": 50}, "added_cations_1e14_per_cm2": {"La": 3.63, "Pr": 3.63}, "method": "Learned potentials made this structure. NEP89 quenched the two films, and PET-MAD relaxed them, and then, with every mass set to 25 u, melted the middle of the stack at 5000 K, held it at 3200 K for 4.5 ps, cooled it to 1400 K in 9 ps and then to 100 K, and relaxed it. r²SCAN in our DFT code at 500 eV (PAW, Γ point, dipole correction) then relaxed it for up to 12 steps, towards 0.12 eV/Å. Atoms tagged 0 stayed where the potentials put them, and those tagged 2 moved as one body. The undoped stacks' and crystalline oxides' values were calculated beforehand in our DFT code, with the same PAW files. A threshold shift is the vacuum step of a blank, which is the same stack with a layer of HfO₂, less this stack's. The learned potential is poor for open 4f shells, so it melted La in place of Pr, and only the DFT relaxation tells the two apart. There Pr is trivalent, with its 4f electrons held in the core, so their levels are left out of the gap.", "check_against_measurements": "This method missed its check: for six elements, differences between mean shifts were 0.32 V off, where 0.25 was allowed and predicting no change gives 0.44. That supports a large change's direction, and not its size. The other quantities are unchecked. No measured shift was compared for Pr.", "limits": "There is no silicon channel, gate metal or fixed charge, and the layer was put at the interface by hand. The potentials have no explicit long-range electrostatics. PET-MAD's energies favour large dipoles more than r²SCAN's do, so it probably exaggerates differences between layers. The slab's free faces can set its gap. The melt's height is fixed by an assumed volume for each oxide, which the added thickness mostly repeats.", "note": "This is one small glass. Its step scatters from glass to glass by 0.6 to 1.2 V, depending on the layer, so only the mean of many is a prediction. A state's shares are as our DFT code divides it among the atoms, and another division would give other shares.", "caution": "Some of these results are doubtful; see the notes after them.", "zero_of_the_shifts": "The blank only adds HfO₂ to HfO₂, which should shift nothing, yet its vacuum step lies 0.26 ± 0.05 V from that of the stack with no layer, for an unknown cause. So the zero of these shifts is unsure by about that much, and those from the blank were mostly more negative than the measured ones.", "threshold_shift_of_all_cells_V": {"mean": -0.665, "standard_error": 0.074, "cells": 126, "mean_from_the_stack_with_no_layer": -0.4}, "r2SCAN": {"vacuum_step_hafnia_less_silica_eV": -1.06, "slab_gap_eV": 4.29, "highest_filled_state_shares": {"O": 0.95, "Si": 0.0, "Hf": 0.04, "La": 0.0, "Pr": 0.01}, "lowest_empty_state_shares": {"O": 0.47, "Si": 0.0, "Hf": 0.5, "La": 0.01, "Pr": 0.02}, "threshold_shift_V": 0.263, "largest_force_left_eV_per_angstrom": 0.087, "dopants": {"La": {"effective_coordination_number": 5.27, "oxygen_bond_angstrom": 2.415, "share_of_its_oxygens_on_Si": 0.5, "share_of_its_oxygens_on_Hf": 0.67}, "Pr": {"effective_coordination_number": 6.26, "oxygen_bond_angstrom": 2.454, "share_of_its_oxygens_on_Si": 0.13, "share_of_its_oxygens_on_Hf": 0.87}}, "Si_O_Si_bridges": 43, "oxygens_on_one_Si": 10, "O_O_bonds": 0}, "structure_from_the_learned_potentials": {"cell_angstrom": [10.5, 10.5, 29.0], "elements": "O Si O O Si O O O Si O O O Si Si O O Si O O Si Si Si O O O O O O O Si Si O O Si O Si Si O Si O O O O O O O Si O O Si O Si O Si O Si O O O Si O O O Si O O Si Si O O O O O O Hf O O Hf O Hf O Hf O O Hf O O O O O O Hf O O Hf Hf O O Hf O Hf O O O O O O Hf Hf Hf O Hf O Hf Hf O Hf O O O O Hf O O O Hf Hf O O Hf O O O Hf O O Hf O O O Hf O O O La O La La Pr La O Pr O Pr O Pr O O O O O O O O", "tags": "11101001111001111000000001101101110011010000100011111010011010010000101122212222121121212211212111112211211111222112112211221221122212111222122111111111111111111111", "positions_angstrom": [[0.439, 8.51, 12.453], [9.541, 8.056, 11.784], [5.936, 6.1, 9.086], [5.727, 4.44, 7.261], [5.894, 8.251, 11.039], [9.86, 3.636, 5.861], [4.069, 10.345, 7.6], [7.236, 7.903, 10.201], [1.26, 5.096, 14.078], [6.836, 3.733, 9.534], [5.935, 9.81, 11.53], [3.89, 1.062, 5.258], [5.192, 7.603, 6.046], [7.169, 2.152, 9.566], [0.748, 5.052, 9.94], [3.195, 5.836, 9.126], [1.618, 6.223, 9.259], [2.062, 2.992, 5.61], [9.553, 6.292, 6.019], [6.739, 4.906, 8.419], [4.602, 10.347, 6.055], [10.162, 10.208, 6.487], [0.714, 2.523, 7.798], [4.682, 3.587, 5.173], [3.867, 2.398, 7.516], [2.219, 9.883, 11.159], [0.633, 1.391, 10.221], [0.279, 1.008, 5.69], [8.738, 2.003, 9.028], [8.399, 8.572, 9.306], [3.622, 2.554, 5.896], [9.445, 3.807, 11.445], [2.051, 1.763, 12.332], [6.508, 0.669, 12.214], [6.201, 0.14, 6.222], [4.479, 6.776, 8.889], [1.881, 8.382, 11.642], [0.878, 5.18, 12.522], [4.22, 1.172, 8.542], [3.296, 1.286, 9.854], [7.399, 4.626, 5.285], [4.439, 8.884, 5.348], [8.222, 4.952, 7.732], [5.248, 6.187, 5.251], [5.836, 1.386, 8.938], [1.017, 6.368, 7.727], [5.783, 4.693, 5.669], [9.318, 7.638, 8.355], [7.545, 5.993, 14.226], [10.324, 5.109, 11.287], [1.595, 7.519, 10.266], [2.102, 0.975, 10.925], [0.759, 3.692, 14.712], [8.778, 4.847, 6.186], [5.408, 1.486, 13.094], [7.301, 9.563, 6.725], [8.658, 9.953, 5.946], [10.362, 0.879, 15.04], [4.918, 6.789, 15.272], [10.303, 7.266, 7.111], [7.753, 0.581, 13.301], [10.142, 0.188, 8.041], [4.367, 7.405, 7.416], [7.116, 7.353, 13.558], [7.586, 9.566, 8.328], [0.325, 8.695, 6.457], [10.347, 1.604, 8.809], [0.586, 2.57, 6.182], [6.753, 8.446, 14.728], [6.732, 8.081, 6.322], [9.341, 9.111, 10.533], [4.602, 7.922, 10.092], [8.762, 9.344, 21.812], [5.262, 6.621, 22.012], [1.763, 8.095, 23.397], [7.966, 3.279, 19.321], [3.504, 1.7, 23.821], [0.009, 0.259, 22.291], [5.255, 4.092, 21.815], [0.009, 5.508, 22.298], [6.683, 5.448, 20.156], [5.264, 8.095, 23.402], [3.723, 9.198, 15.146], [8.881, 5.149, 17.437], [7.01, 0.257, 22.298], [2.572, 7.406, 16.715], [7.008, 1.697, 23.826], [4.921, 4.844, 17.921], [0.012, 9.39, 23.764], [1.76, 6.621, 22.009], [9.505, 6.525, 11.274], [8.568, 5.299, 19.419], [1.759, 1.371, 22.005], [6.444, 0.354, 15.769], [8.756, 2.844, 23.402], [3.626, 1.161, 18.398], [5.035, 10.19, 17.868], [5.991, 7.332, 12.379], [3.605, 6.408, 18.201], [3.481, 7.922, 19.515], [1.757, 2.843, 23.398], [7.015, 9.391, 23.774], [3.234, 2.866, 19.442], [0.938, 6.507, 14.827], [3.512, 6.951, 23.821], [0.262, 2.785, 19.067], [3.07, 1.586, 16.384], [5.161, 3.911, 19.642], [6.751, 2.086, 14.693], [1.986, 9.209, 19.755], [0.009, 1.696, 23.822], [3.51, 5.508, 22.296], [8.761, 6.622, 22.01], [6.853, 0.895, 17.801], [1.644, 4.101, 19.679], [8.759, 1.374, 22.009], [9.27, 9.224, 18.758], [0.472, 8.098, 19.1], [3.514, 9.393, 23.773], [0.013, 6.949, 23.826], [5.489, 2.098, 18.75], [9.159, 1.778, 19.765], [5.267, 9.342, 21.816], [5.26, 1.37, 22.012], [3.558, 5.288, 20.135], [8.763, 8.095, 23.399], [7.009, 5.506, 22.3], [10.463, 5.335, 20.161], [1.889, 5.205, 18.044], [3.509, 0.257, 22.295], [7.0, 4.139, 23.776], [1.766, 9.342, 21.812], [9.014, 0.918, 17.933], [5.256, 2.845, 23.401], [7.436, 0.228, 19.878], [10.4, 0.059, 20.147], [5.397, 8.87, 16.182], [8.751, 4.094, 21.818], [7.014, 6.947, 23.827], [1.757, 4.092, 21.815], [3.136, 7.17, 14.666], [0.002, 4.139, 23.772], [3.505, 4.142, 23.773], [7.334, 2.565, 16.645], [3.369, 2.688, 14.271], [1.997, 10.38, 18.127], [1.709, 10.194, 15.943], [8.648, 9.725, 15.211], [0.286, 6.681, 17.129], [9.879, 2.09, 12.784], [3.446, 0.164, 20.209], [9.69, 2.876, 16.454], [10.115, 8.949, 16.838], [6.494, 5.213, 16.104], [7.487, 9.342, 17.524], [6.05, 8.465, 19.599], [2.905, 5.079, 14.205], [8.488, 2.987, 14.382], [7.245, 1.6, 11.092], [5.388, 7.443, 17.664], [8.366, 7.443, 19.171], [2.881, 7.786, 12.739], [5.388, 3.509, 14.912], [8.449, 8.208, 12.98]]}, "structure_after_r2SCAN": {"cell_angstrom": [10.5, 10.5, 29.0], "elements": "O Si O O Si O O O Si O O O Si Si O O Si O O Si Si Si O O O O O O O Si Si O O Si O Si Si O Si O O O O O O O Si O O Si O Si O Si O Si O O O Si O O O Si O O Si Si O O O O O O Hf O O Hf O Hf O Hf O O Hf O O O O O O Hf O O Hf Hf O O Hf O Hf O O O O O O Hf Hf Hf O Hf O Hf Hf O Hf O O O O Hf O O O Hf Hf O O Hf O O O Hf O O Hf O O O Hf O O O La O La La Pr La O Pr O Pr O Pr O O O O O O O O", "tags": "11101001111001111000000001101101110011010000100011111010011010010000101122212222121121212211212111112211211111222112112211221221122212111222122111111111111111111111", "positions_angstrom": [[0.461, 8.416, 12.396], [9.565, 7.965, 11.719], [5.931, 6.093, 9.081], [5.727, 4.44, 7.261], [5.9, 8.192, 10.99], [9.86, 3.636, 5.861], [4.069, 10.345, 7.6], [7.24, 7.858, 10.151], [1.188, 4.946, 13.966], [6.825, 3.723, 9.52], [5.937, 9.747, 11.456], [3.89, 1.062, 5.258], [5.192, 7.603, 6.046], [7.176, 2.148, 9.527], [0.776, 4.962, 9.86], [3.217, 5.8, 9.104], [1.635, 6.16, 9.223], [2.062, 2.992, 5.61], [9.553, 6.292, 6.019], [6.739, 4.906, 8.419], [4.602, 10.347, 6.055], [10.162, 10.208, 6.487], [0.714, 2.523, 7.798], [4.682, 3.587, 5.173], [3.867, 2.398, 7.516], [2.215, 9.817, 11.09], [0.624, 1.349, 10.211], [0.279, 1.008, 5.69], [8.733, 2.007, 8.961], [8.397, 8.564, 9.295], [3.622, 2.554, 5.896], [9.356, 3.72, 11.235], [2.032, 1.659, 12.316], [6.5, 0.605, 12.115], [6.201, 0.14, 6.222], [4.479, 6.776, 8.889], [1.888, 8.307, 11.556], [0.783, 4.945, 12.417], [4.22, 1.172, 8.542], [3.284, 1.268, 9.844], [7.399, 4.626, 5.285], [4.439, 8.884, 5.348], [8.222, 4.952, 7.732], [5.248, 6.187, 5.251], [5.83, 1.389, 8.913], [1.017, 6.368, 7.727], [5.783, 4.693, 5.669], [9.318, 7.638, 8.355], [7.591, 5.824, 14.064], [10.276, 4.999, 11.147], [1.567, 7.472, 10.187], [2.088, 0.908, 10.894], [0.67, 3.582, 14.666], [8.778, 4.847, 6.186], [5.375, 1.398, 12.97], [7.301, 9.563, 6.725], [8.658, 9.953, 5.946], [10.32, 0.758, 14.895], [4.909, 6.567, 15.07], [10.303, 7.266, 7.111], [7.735, 0.495, 13.202], [10.142, 0.188, 8.041], [4.367, 7.405, 7.416], [7.134, 7.19, 13.443], [7.586, 9.566, 8.328], [0.325, 8.695, 6.457], [10.347, 1.604, 8.809], [0.586, 2.57, 6.182], [6.755, 8.253, 14.623], [6.732, 8.081, 6.322], [9.341, 9.08, 10.525], [4.586, 7.922, 10.063], [8.716, 9.09, 21.564], [5.216, 6.367, 21.764], [1.717, 7.841, 23.149], [7.972, 3.039, 19.067], [3.458, 1.446, 23.573], [-0.037, 0.005, 22.043], [5.21, 3.838, 21.567], [-0.037, 5.254, 22.05], [6.639, 5.188, 19.914], [5.219, 7.84, 23.154], [3.707, 8.992, 14.987], [8.868, 4.946, 17.21], [6.964, 0.003, 22.05], [2.553, 7.187, 16.526], [6.962, 1.443, 23.578], [4.883, 4.601, 17.692], [-0.034, 9.136, 23.516], [1.714, 6.367, 21.761], [9.527, 6.454, 11.161], [8.53, 5.075, 19.2], [1.713, 1.117, 21.757], [6.371, 0.185, 15.623], [8.71, 2.59, 23.154], [3.567, 0.919, 18.182], [5.007, 9.945, 17.718], [5.992, 7.223, 12.285], [3.584, 6.171, 17.973], [3.48, 7.675, 19.301], [1.711, 2.589, 23.15], [6.97, 9.137, 23.526], [3.172, 2.624, 19.204], [0.87, 6.38, 14.65], [3.466, 6.697, 23.573], [0.228, 2.536, 18.804], [3.032, 1.362, 16.197], [5.093, 3.677, 19.409], [6.712, 1.955, 14.589], [1.974, 8.941, 19.518], [-0.037, 1.442, 23.574], [3.464, 5.254, 22.048], [8.715, 6.367, 21.762], [6.797, 0.7, 17.64], [1.601, 3.863, 19.423], [8.713, 1.12, 21.761], [9.24, 8.98, 18.542], [0.437, 7.851, 18.879], [3.468, 9.139, 23.525], [-0.032, 6.694, 23.578], [5.424, 1.867, 18.557], [9.131, 1.531, 19.556], [5.222, 9.088, 21.568], [5.214, 1.116, 21.764], [3.5, 5.046, 19.893], [8.717, 7.841, 23.151], [6.964, 5.252, 22.052], [10.424, 5.09, 19.913], [1.856, 4.958, 17.793], [3.464, 0.003, 22.047], [6.954, 3.885, 23.528], [1.72, 9.088, 21.564], [8.954, 0.68, 17.722], [5.21, 2.591, 23.153], [7.373, 0.005, 19.691], [10.354, -0.184, 19.906], [5.376, 8.671, 16.029], [8.705, 3.84, 21.57], [6.968, 6.693, 23.579], [1.711, 3.838, 21.567], [3.142, 6.984, 14.504], [-0.044, 3.885, 23.524], [3.459, 3.888, 23.525], [7.27, 2.397, 16.517], [3.352, 2.579, 14.167], [1.974, 10.108, 17.896], [1.661, 9.984, 15.708], [8.608, 9.607, 15.077], [0.259, 6.466, 16.934], [9.851, 2.096, 12.725], [3.384, -0.08, 19.982], [9.632, 2.678, 16.362], [10.08, 8.727, 16.631], [6.522, 5.034, 15.951], [7.432, 9.119, 17.348], [6.025, 8.261, 19.366], [2.831, 4.916, 14.041], [8.411, 2.919, 14.289], [7.266, 1.542, 11.024], [5.378, 7.183, 17.448], [8.313, 7.206, 18.96], [2.905, 7.655, 12.59], [5.375, 3.394, 14.791], [8.458, 8.086, 12.9]]}, "notes_on_the_results": {"known_limit": "Where our DFT code holds a lanthanide's 4f shell in the core, it uses pslibrary's PAW files with an added f projector. That projector was set by agreement with VASP, so a repeat in VASP isn't wholly independent. "}, "run_times": ["melt and quench of 2 cells with the learned potential PET-MAD, 64 runs (164 atoms): 2,612 to 6,873 s each on 4 vCPUs (AMD EPYC, Intel Xeon).", "r²SCAN relaxation in our DFT code, 126 runs (164 atoms): 172 to 1,145 s each on 16 vCPUs (AMD EPYC, Intel Xeon).", "HSE06 single point in our DFT code, 4 runs (164 atoms): 485 to 807 s each on 16 vCPUs (AMD EPYC, Intel Xeon)."]}